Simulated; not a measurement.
{"formula": "Gd2MoO6", "space_group": "I-42m", "property": "relaxed structure and formation energy", "method": {"name": "r²SCAN", "program": "dft", "known_error": "On oxides and halides in our tests, it missed measured formation enthalpies by 0.07 eV per atom and volumes by 1% on average. Its competing phases and elements may have used any of our builds. Put on one zero, their energies agreed within 0.13 meV per atom in nine of ten, but about one magnetic run in fifty ended in another state."}, "notes": ["A learned potential took the relaxation's first steps, and DFT finished it. No distortion of lower symmetry was looked for, except any that an order of spins or orbitals brings, so the crystal may be unstable against one.", "The hull is built from a list of measured and predicted phases of these elements, in the same method. Most of those were relaxed by a learned potential and then loosely by DFT, which in a few left the potential's cell as it was.", "In our tests the cohesive energies of 22 transition metals missed by 0.4 eV per atom on average, and a compound carries its elements' errors in proportion.", "A label such as O1 counts that element's sites, in the structure's order.", "The formation energy is relative to ferromagnetic hcp Gd, bcc Mo and O₂ molecules.", "In a wide-gap oxide of Ti, V, Nb, Ta, Mo or W, the gap in r²SCAN is typically 0 to 15% below the measured edge of absorption, by our tests.", "r²SCAN can choose the wrong magnetic order, or give one to a crystal that really has none."], "structure": {"cell": {"a": 4.127, "c": 15.593}, "sites": [["Gd", "4e", 0, 0, 0.317], ["Mo", "2a", 0, 0, 0], ["O", "4d", 0, 0.5, 0.25], ["O", "8i", 0.2393, 0.2393, 0.0692]], "relaxed_in": "r²SCAN", "before_relaxation": {"source": "a calculated one from the Alexandria database", "space_group": "I-42m", "cell": {"a": 4.165, "c": 15.739}, "sites": [["Gd", "4e", 0, 0, 0.3166], ["Mo", "2a", 0, 0, 0], ["O", "4d", 0, 0.5, 0.25], ["O", "8i", 0.2406, 0.2406, 0.07]]}}, "values": {"formation_energy_eV_per_atom": -3.07, "energy_above_hull_meV_per_atom": 77, "cohesive_energy_eV_per_atom": 6.48, "band_gap_eV": 3.85, "gap_is_direct": false, "least_direct_gap_eV": 4.07, "density_g_per_cm3": 6.33, "volume_Å3_per_atom": 14.75, "magnetic_order": "antiferromagnetic", "kind_of_order_is_decided_in_this_method": true, "net_moment_μB_per_formula_unit": 0.0, "dimensions_of_bonding": 3, "is_polar": false, "nearest_neighbours_Å": {"Mo–O": 1.76, "Gd–O": 2.31}, "neighbours": {"Gd": "6 O (4 at 2.31 and 2 at 2.34 Å) [GdO₆ trigonal prism]", "Mo": "4 O at 1.76 Å [MoO₄ tetrahedron, angles 105 to 112°]", "O1": "4 Gd at 2.31 Å", "O2": "1 Mo at 1.76 Å and 1 Gd at 2.34 Å"}, "shortest_distances_of_other_pairs_Å": {"Gd–Gd": 3.59}, "lowest_mixture_of_other_formulas": [{"formula": "Gd6MoO12", "space_group": "R-3", "share_of_atoms": 0.528, "formation_energy_eV_per_atom": -3.449, "structure_is_by_analogy": true}, {"formula": "Gd2Mo3O12", "space_group": "C2/c", "share_of_atoms": 0.472, "formation_energy_eV_per_atom": -2.701, "structure_is_from": "the Materials Project"}], "energy_above_that_mixture_meV_per_atom": 25}, "measured": ["Measured on Gd2MoO6 (C2/c): band gap 3.28 eV (powder, absorption edge from reflection spectrum)."], "notes_on_the_results": {"notes": ["Through its 6 O, Gd shares edges with 4 Gd, and corners with 4 Gd (Gd–O–Gd 126°) and 2 Mo. Through its 4 O, Mo shares corners with 4 Gd.", "The crystal lies 77 meV per atom above another structure of this formula, one from the Materials Project in space group C2/c. That structure has a formation energy of −3.147 eV per atom and 13.2 Å³ per atom, and is listed with 36 atoms in its primitive cell. On its own mesh of k-points, that structure's gap is 2.4 eV in r²SCAN (a full calculation may find another magnetic order, and a gap that differs by about 1 eV). The Materials Project or the COD lists a sample in that space group.", "The band gap is indirect, from a point near k = (0.23, 0.23, 0) to the zone-boundary point k = (0.5, 0, 0.5). The least direct gap lies at Γ. Here k is in the reciprocal axes of the conventional cell."]}, "run_times": {"relaxation_and_ground_state": ["The learned potential PET-OMat, first guess at the structure, which DFT may not use (9 atoms): 12 s on 4 vCPUs (Intel Xeon).", "r²SCAN single point, 13 runs (spin-polarised): from 8 s (9 atoms, 75 k-points, light settings) to 33 s (9 atoms, 400 k-points) on 4 vCPUs (AMD EPYC), summing to 3.9 min.", "r²SCAN relaxation (9 atoms, 64 k-points, spin-polarised, 5 steps): 15 s on 4 vCPUs (AMD EPYC).", "r²SCAN single point with band energies, 2 runs (9 atoms, 400 k-points, spin-polarised): 16 s (bands at 61 k-points) and 18 s (bands at 87 k-points) on 16 vCPUs (AMD EPYC).", "Together these used 26 vCPU-minutes."]}}